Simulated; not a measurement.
{"formula": "TaB2", "space_group": "P6/mmm", "property": "the elastic constants, and the bulk, shear and Young's moduli", "method": {"name": "small strains, starting from the crystal as relaxed in r²SCAN+D3", "program": "our DFT code", "run_in": "r²SCAN+D3", "as_run": ["Our DFT code strained the relaxed crystal, in r²SCAN+D3."], "in_general": "The cell is strained slightly along each independent direction, its atoms are relaxed, and the elastic constants are read from the stresses, in the ground state's own method and magnetic order. The moduli are Hill's means for a dense polycrystal at 0 K. They say how a perfect crystal gives at first, and nothing of when it yields or breaks. Our DFT code, VASP or ABINIT gives the forces and stresses, and our own scripts fit the constants to them. Outside our DFT code they also relax the atoms, and they correct VASP's stress for its cutoff."}, "notes": ["Our DFT code strained the relaxed crystal, in r²SCAN+D3."], "structure": {"cell": {"a": 3.08, "c": 3.289}, "sites": [["Ta", "1a", 0, 0, 0], ["B", "2d", "1/3", "2/3", 0.5]], "relaxed_in": "r²SCAN+D3", "starting_structure": "a measured one from the Crystallography Open Database"}, "values": {"bulk_modulus_in_GPa": 325, "shear_modulus_in_GPa": 214, "Young's_modulus_in_GPa": 527}, "notes_on_the_results": {"notes": ["Elastic constants in GPa (atoms relaxed under strains of about 2%, x along a and y in the plane of a and b): C₁₁ = 641, C₁₂ = 148, C₁₃ = 222, C₃₃ = 471, C₄₄ = 232.", "A polycrystal, by Hill's mean: bulk modulus 325 GPa, shear modulus 214 GPa, Young's modulus 527 GPa, Poisson's ratio 0.23."]}, "run_times": {"this_calculation": ["Our DFT code, r²SCAN+D3 relaxation in a fixed cell for the elastic constants, 4 runs (3 atoms, 12,672 k-points): from 3 s (1 step) to 80 s (3 steps) on 16 vCPUs (Intel Xeon), summing to 2.3 min."]}}